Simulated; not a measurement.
{"formula": "RuIn3", "space_group": "P4_2/mnm", "property": "core-level shift in X-ray photoemission", "of": {"line": "In 3d", "reference": "indium, in space group 139"}, "method": {"name": "r²SCAN without spin–orbit coupling, with a core electron taken out of one atom in a supercell of 32 atoms, and the valence electrons relaxed (ΔSCF). Our own script subtracts the reference crystal's result", "program": "VASP 6.6.1, with our DFT code and pydefect 0.10.1 for a charged supercell's images", "known_error": "In our tests on 31 lines of mostly covalent crystals with a gap and no oxygen or halogen, it missed the measured shifts by 0.3 eV on average, usually too high, and by about 0.9 in diamond, AlN and ZnS, while in ionic oxides most shifts were about 1 eV too high."}, "notes": ["The hole leaves the supercell charged. The screening part includes a correction of +0.11 eV for its periodic images, with the electrons' permittivity of 21.6 to 21.7 that our DFT code gives in r²SCAN.", "Counted from the valence band's top, as the known error's measurements of such crystals are too, a shift tells as much of that top as of the atom's charge. Counted from the Fermi level, as most spectra are, the line would lie higher by up to that top's real distance from the conduction band. The top is r²SCAN's, whose error differs between kinds of state, so a small shift between two crystals with unlike tops may be the functional's.", "The sites of In are numbered as the structure lists them, and a value without a site is the mean over its atoms.", "A positive shift is a higher binding energy than the reference's. The initial-state part is from the level's depth in the ground state, and the screening part is positive where the hole is screened less well than in the reference. Satellites, vibrations and surfaces are left out.", "The level's depth is from the crystal's own cell, and the screening part from two runs of the supercell with the same settings, with the hole and without. There the hole's atom is a species of its own, and the others may have softer PAW files.", "The reference was calculated at its measured structure.", "The remaining notes are on the crystal's structure and ground state.", "In an intermetallic compound, boride, carbide or silicide of a transition metal, the gap in r²SCAN can be too wide as well as too narrow."], "structure": {"cell": {"a": 7.023, "c": 7.298}, "sites": [["Ru", "4f", 0.1561, 0.1561, 0], ["In", "4c", 0, 0.5, 0], ["In", "8j", 0.3449, 0.3449, 0.2636]], "relaxed_in": "r²SCAN", "starting_structure": "a calculated one from the Materials Project"}, "values": {"binding_energy_from_the_valence_band_top_eV": 443.72, "binding_energy_shift_eV": -0.18, "initial_state_part_eV": -0.44, "screening_part_eV": 0.27, "binding_energy_from_the_valence_band_top_by_site_eV": {"In1": 443.82, "In2": 443.67}, "binding_energy_shift_by_site_eV": {"In1": -0.08, "In2": -0.23}, "initial_state_part_by_site_eV": {"In1": -0.34, "In2": -0.5}, "screening_part_by_site_eV": {"In1": 0.26, "In2": 0.27}, "counted_from": "the valence band's top", "reference_counted_from": "the Fermi level"}, "ground_state": {"method": "r²SCAN", "program": "our DFT code", "energy_above_hull_meV_per_atom": 0, "magnetic_order": "none"}, "run_times": {"this_property": ["Our DFT code, r²SCAN DFPT permittivity and Born charges with their ground state (16 atoms, 5×5×5 k-mesh, 5×5×5 k-mesh for the density and further k-points of its own for the field's response): 40 s on 16 vCPUs (Intel Xeon).", "pydefect, image-charge correction: 2 s on 4 vCPUs (AMD EPYC).", "Its runs, timed or not, include those on its reference."]}}